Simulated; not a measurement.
{"formula": "Li2CuO2", "space_group": "Immm", "property": "lattice thermal conductivity", "of": {"temperature_K": 300}, "method": {"name": "the phonons' Boltzmann equation with three-phonon, four-phonon and isotope scattering but none by spins, and wave-like tunnelling between branches, on forces from r²SCAN", "program": "Our DFT code, phono3py 4.13 and FourPhonon 1.3, with our own scripts for the force constants", "known_error": "In our test of r²SCAN near 300 K on 44 crystals that are bonded in three dimensions, it lay typically 13% above single crystals' measured values and 50% above polycrystals', and one in ten was off by a factor of 2. None of those was a metal or a magnet, or held hydrogen."}, "notes": ["The conductivity is a mean over directions, for the perfect lattice as it is at 0 K, whether or not that survives to this temperature.", "The force constants were fitted to the forces in 82 randomly displaced supercells, with Born charges found by perturbation theory in our DFT code with PBEsol+U, on the crystal as relaxed in that, with a U of 7 eV on Cu.", "The forces are those of the antiferromagnetic state that was calculated, at 0 K. Heat that the spins carry is left out, and so is their scattering of phonons. That scattering would lower the lattice's part, above all where the spins are disordered. In our test at 300 K, MnF₂, MnO and MnTe, and NiO and Fe₂O₃ with a U, came out at 0.7 to 1.4 times their measured conductivities, but Cr₂O₃ at 3.4 times.", "The strongest bonds set the cubic forces' share, which says little of a loosely held atom.", "The carriers' medians are weighted by the heat that each mode carries, and that of the free path needn't be the product of the other two. These medians follow whichever modes still carry the heat, so more scattering can raise them.", "The carriers' speed along a direction is only its part that way, and the figures that name no direction are of the mean.", "Branches are counted from the lowest at each wavevector.", "The phonons' mesh has 2,850 wavevectors, and a listed mode's share of the heat is that of all its equivalent wavevectors together. The modes nearest Γ also stand for the longer waves that the mesh misses, so their shares, and those of the lowest frequencies, depend on the mesh.", "Tunnelling between branches is in the conductivity, and is left out of the shares of the heat and of the medians.", "The grains' walls are taken to scatter every phonon. The values by axis within one grain include tunnelling.", "The crystal is taken as perfectly ordered, and any mixing of its elements on one kind of site, as in a solid solution, would usually lower the conductivity, and greatly if their masses differ widely.", "The heat capacity and the diffusivity too are the vibrations' alone.", "Wavevectors q are in the reciprocal axes of the conventional cell.", "The remaining notes are on the crystal's structure and ground state.", "r²SCAN can choose the wrong magnetic order, or give one to a crystal that really has none."], "caution": "The crystal's structure or ground state is in some doubt; see the notes after the results.", "structure": {"cell": {"a": 2.859, "b": 3.661, "c": 9.255}, "sites": [["Li", "4i", 0, 0, 0.289], ["Cu", "2a", 0, 0, 0], ["O", "4j", 0.5, 0, 0.1435]], "relaxed_in": "r²SCAN", "starting_structure": "a measured one from the Crystallography Open Database"}, "values": {"conductivity_W_per_m_K": 26, "conductivity_by_axis_W_per_m_K": {"a": 41, "b": 16, "c": 21}, "isotopically_pure_conductivity_W_per_m_K": 27, "conductivity_in_100_nm_grains_W_per_m_K": 16, "conductivity_by_axis_within_one_100_nm_grain_W_per_m_K": {"a": 26, "b": 10, "c": 11}, "frequency_below_which_heat_is_carried_in_100_nm_grains_cm-1": {"50%": 148, "90%": 320}, "percent_of_heat_by_the_lowest_three_branches_in_100_nm_grains": 77, "lattice_thermal_diffusivity_mm2_per_s": 8.3, "isochoric_heat_capacity_MJ_per_m3_K": 3.15, "heat_carriers": {"median_free_path_nm": 41, "median_speed_km_per_s": 3.8, "median_lifetime_ps": 9.6, "percent_of_heat_capacity_that_carries_half_the_heat": 1.9}, "heat_carriers_along_the_best_direction": {"median_speed_km_per_s": 3.3, "median_lifetime_ps": 7.7, "percent_of_heat_capacity_that_carries_half_the_heat": 1.6}, "heat_carriers_along_the_worst_direction": {"median_speed_km_per_s": 2.6, "median_lifetime_ps": 12, "percent_of_heat_capacity_that_carries_half_the_heat": 0.87}, "frequency_below_which_heat_is_carried_cm-1": {"50%": 106, "90%": 267}, "percent_of_heat_by_frequency_cm-1": {"0 to 50": 19, "50 to 100": 29, "100 to 150": 20, "150 to 200": 12, "200 to 250": 9, "250 to 300": 4, "300 to 350": 3, "over 350": 5}, "percent_of_heat_by_branch": {"1": 25, "2": 25, "3": 35, "4": 6, "5": 3, "6": 1, "7 to 15": 4}, "modes_that_carry_the_most_heat": [{"branch": 3, "at": "q = (1/19, 1/15, 0)", "equivalent_wavevectors": 4, "frequency_cm-1": 60, "speed_km_per_s": 8.0, "lifetime_ps": 75, "percent_of_heat": 3.4}, {"branch": 2, "at": "q = (1/19, 0, 1/5)", "equivalent_wavevectors": 4, "frequency_cm-1": 44, "speed_km_per_s": 4.6, "lifetime_ps": 170, "percent_of_heat": 2.8}, {"branch": 3, "at": "q = (1/19, 0, 0)", "equivalent_wavevectors": 2, "frequency_cm-1": 55, "speed_km_per_s": 8.8, "lifetime_ps": 77, "percent_of_heat": 2.4}, {"branch": 3, "at": "q = (0, 0, 1/5)", "equivalent_wavevectors": 2, "frequency_cm-1": 52, "speed_km_per_s": 7.0, "lifetime_ps": 92, "percent_of_heat": 2.2}, {"branch": 2, "at": "q = (0, 1/15, 0)", "equivalent_wavevectors": 2, "frequency_cm-1": 20, "speed_km_per_s": 3.2, "lifetime_ps": 510, "percent_of_heat": 2.0}, {"branch": 3, "at": "q = (0, 1/15, 1/5)", "equivalent_wavevectors": 4, "frequency_cm-1": 58, "speed_km_per_s": 6.3, "lifetime_ps": 60, "percent_of_heat": 1.9}, {"branch": 1, "at": "q = (1/19, 0, 0)", "equivalent_wavevectors": 2, "frequency_cm-1": 19, "speed_km_per_s": 3.2, "lifetime_ps": 430, "percent_of_heat": 1.8}, {"branch": 2, "at": "q = (1/19, 1/15, 1/5)", "equivalent_wavevectors": 8, "frequency_cm-1": 49, "speed_km_per_s": 4.3, "lifetime_ps": 66, "percent_of_heat": 1.7}], "heat_capacity_weighted_anharmonic_linewidth_percent_of_frequency": 1.4, "cubic_forces_at_classical_thermal_displacements_percent_of_harmonic": 20, "four_phonon_percent_of_heat_carrying_phonons_scattering": 6, "tunnelling_percent_of_conductivity": 1}, "ground_state": {"method": "r²SCAN", "program": "our DFT code", "energy_above_hull_meV_per_atom": 0, "magnetic_order": "antiferromagnetic"}, "notes_on_the_results": {"notes": ["The conductivity would be 7% higher without four-phonon scattering, and 2% lower in the relaxation-time approximation.", "Our own correction for the longest sound waves, which phono3py's mesh samples poorly, gives 10% of the conductivity.", "By the fitted force constants, the lowest optical mode at Γ is 243 cm⁻¹, moving the atoms mostly along b, with 42% of its kinetic energy on Cu, 35% on O and 24% on Li; and the lowest mode of the waves that double the cell, at the zone-boundary point q = (0, 0, 1), is 88 cm⁻¹, moving the atoms mostly along b, with 71% of its kinetic energy on O and 29% on Li. A mode can be low because its atoms are heavy, so these shares needn't show which atom is held most loosely.", "A separate calculation of its harmonic spectrum, by frozen waves, found no imaginary mode at its own wavevectors.", "The remaining notes are on the crystal's structure and ground state.", "An estimate puts this formula's other structure higher. It rests on a stored DFT result in VASP's r²SCAN+rVV10, shifted by a fit to the scale of our DFT code's r²SCAN. Only the shift depends on a structure that a learned potential relaxed.", "Without a U, the gap in r²SCAN of a compound with moments on an open d shell can be several times too narrow."]}, "run_times": {"this_property": ["Drawing of randomly displaced supercells: 1 s on 4 vCPUs (Intel Xeon).", "Our DFT code, r²SCAN single point, 86 runs (spin-polarised): from 7 s (30 atoms, 24 k-points) to 30 s (50 atoms, 36 k-points) on 16 vCPUs (AMD EPYC), summing to 19 min.", "Our DFT code, PBEsol+U single point, 5 runs (10 atoms, spin-polarised): from 5 s (60 k-points, light settings) to 12 s (378 k-points) on 4 vCPUs (AMD EPYC), summing to 35 s.", "Our DFT code, PBEsol+U search for the lowest filling of the orbitals, 2 runs (10 atoms, 30 k-points, spin-polarised, light settings): 4 to 6 s each on 4 vCPUs (AMD EPYC).", "Our DFT code, PBEsol+U relaxation (10 atoms, 100 k-points, spin-polarised, 6 steps): 14 s on 4 vCPUs (AMD EPYC).", "Our DFT code, PBEsol+U single point with band energies (10 atoms, 378 k-points, bands at 139 k-points, spin-polarised): 8 s on 16 vCPUs (AMD EPYC).", "Our DFT code, PBEsol+U single point with band energies, 2 runs (10 atoms, 378 k-points, spin-polarised): 10 s (bands at 7 k-points) and 13 s (bands at 42 k-points) on 4 vCPUs (AMD EPYC).", "Our DFT code, PBEsol+U DFPT permittivity and Born charges with their ground state (10 atoms, 140 k-points, further k-points of its own for the field's response, spin-polarised): 15 s on 16 vCPUs (AMD EPYC).", "phono3py and FourPhonon, phonon Boltzmann transport with three-phonon scattering and randomly sampled four-phonon processes, after a fit of force constants to given forces (5 atoms, 2,850 three-phonon q-points): 6.3 min on 16 vCPUs (AMD EPYC).", "Together these used 7.0 vCPU-hours."]}}